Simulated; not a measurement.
{"formula": "TaAlSi", "space_group": "Fdd2", "property": "Bader charges", "method": {"name": "r²SCAN, with Bader's analysis of the density", "program": "our DFT code", "known_error": "In our tests on over 100 crystals, our DFT code's and VASP's mean charges of an element differed by 0.01 e in the median, and by about 0.3 e at most, in perchlorates, where our DFT code's match a calculation with all the electrons."}, "notes": ["A Bader charge is not an oxidation state: in a salt it's usually smaller, and in an alloy it also counts how the atoms share the space.", "Our own script averages the atoms' charges, and gives any maximum of the density on a bond between two like atoms of a non-metal or metalloid to those atoms.", "Electrons between the atoms, as in an electride, count as an atom's unless the density has a maximum there.", "The values leave out spin–orbit coupling."], "values": {"mean_charges_e": {"Ta": 0.2, "Al": 1.12, "Si": -1.33}, "mean_basin_volumes_Å3": {"Ta": 17.6, "Al": 9.2, "Si": 19.2}}, "structure": {"cell": {"a": 4.964, "b": 8.835, "c": 8.396}, "sites": [["Ta", "8a", 0, 0, 0], ["Al", "8a", 0, 0, 0.341], ["Si", "8a", 0, 0, 0.6679]], "relaxed_in": "r²SCAN", "starting_structure": "a calculated one from the Alexandria database"}, "ground_state": {"method": "r²SCAN", "program": "our DFT code", "energy_above_hull_meV_per_atom": 69, "magnetic_order": "none"}, "run_times": {"this_property": ["Our DFT code, r²SCAN single point with Bader charges (6 atoms, 10×10×10 k-mesh): 38 s on 4 vCPUs (AMD EPYC)."]}}